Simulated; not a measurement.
{"formula": "Cr2Ni5Rh", "space_group": "Immm", "property": "relaxed structure and formation energy", "method": {"name": "r²SCAN", "program": "dft", "known_error": "On magnetic metals in our tests, it missed measured formation enthalpies by 0.08 eV per atom and volumes by 2% on average. Its competing phases and elements may have used any of our builds. Put on one zero, their energies agreed within 0.13 meV per atom in nine of ten, but about one magnetic run in fifty ended in another state."}, "notes": ["A learned potential took the relaxation's first steps, and DFT finished it. No distortion of lower symmetry was looked for, except any that an order of spins or orbitals brings, so the crystal may be unstable against one.", "The hull is built from a list of measured and predicted phases of these elements, in the same method. Most of those were relaxed by a learned potential and then loosely by DFT, which in a few left the potential's cell as it was.", "In our tests the cohesive energies of 22 transition metals missed by 0.4 eV per atom on average, and a compound carries its elements' errors in proportion.", "The states at the Fermi level are averaged over about 0.1 eV.", "A label such as Cr1 counts that element's sites, in the structure's order.", "The formation energy is relative to antiferromagnetic bcc Cr, ferromagnetic fcc Ni and fcc Rh.", "Our list of phases has no other structure of this formula, so none was compared.", "r²SCAN puts the magnetic metals Cr, Fe and Co too low in energy beside many of their compounds, so one that has been made can seem unstable, most of all where that element is among its competing phases. In our tests, the formation energies of CoSb, Co₂P, Zr₂Co, HfCo₂, FeGe, FeSi and Cr₃Si lay about 0.1 to 0.2 eV per atom above measured ones, but those of Pt's alloys with Cr or Fe (CrPt₃, FePt, FePt₃ and Fe₃Pt) lay about as far below.", "r²SCAN can give a metal moments that are too large, or that the real one lacks, and can choose the wrong order."], "structure": {"cell": {"a": 5.053, "b": 5.061, "c": 7.27}, "sites": [["Cr", "2a", 0, 0, 0], ["Cr", "2d", 0.5, 0, 0.5], ["Ni", "2b", 0, 0.5, 0.5], ["Ni", "8k", 0.25, 0.25, 0.25], ["Rh", "2c", 0.5, 0.5, 0]], "relaxed_in": "r²SCAN", "before_relaxation": {"source": "a calculated one from the Alexandria database", "space_group": "Immm", "cell": {"a": 5.072, "b": 5.083, "c": 7.297}, "sites": [["Cr", "2a", 0, 0, 0], ["Cr", "2d", 0.5, 0, 0.5], ["Ni", "2b", 0, 0.5, 0.5], ["Ni", "8k", 0.25, 0.25, 0.25], ["Rh", "2c", 0.5, 0.5, 0]]}}, "values": {"formation_energy_eV_per_atom": 0.026, "energy_above_hull_meV_per_atom": 63, "cohesive_energy_eV_per_atom": 4.43, "band_gap_eV": 0.0, "states_at_fermi_level_per_eV_per_atom": 1.19, "unenhanced_sommerfeld_coefficient_mJ_per_K2_per_mol_of_atoms": 2.81, "density_g_per_cm3": 8.94, "volume_Å3_per_atom": 11.62, "magnetic_order": "ferrimagnetic", "kind_of_order_is_decided_in_this_method": true, "net_moment_μB_per_formula_unit": 3.51, "dimensions_of_bonding": 3, "is_polar": false, "nearest_neighbours_Å": {"Cr–Ni": 2.53, "Cr–Rh": 2.53, "Ni–Ni": 2.53}, "neighbours": {"Cr1": "10 Ni (2 at 2.53 and 8 at 2.55 Å) and 2 Cr at 2.53 Å [cuboctahedron]", "Cr2": "2 Rh at 2.53 Å, 2 Cr at 2.53 Å and 8 Ni at 2.55 Å [cuboctahedron]", "Ni1": "2 Cr at 2.53 Å, 2 Rh at 2.53 Å and 8 Ni at 2.55 Å [cuboctahedron]", "Ni2": "6 Ni (4 at 2.53 and 2 at 2.55 Å), 4 Cr at 2.55 Å and 2 Rh at 2.55 Å [cuboctahedron]", "Rh": "2 Cr at 2.53 Å and 10 Ni (2 at 2.53 and 8 at 2.55 Å) [cuboctahedron]"}, "lowest_mixture_of_other_formulas": [{"formula": "Ni", "share_of_atoms": 0.625}, {"formula": "CrRh", "space_group": "P4/mmm", "share_of_atoms": 0.25, "formation_energy_eV_per_atom": -0.15, "structure_is_by_analogy": true}, {"formula": "Cr", "share_of_atoms": 0.125}], "energy_above_that_mixture_meV_per_atom": 63}, "run_times": {"relaxation_and_ground_state": ["The learned potential PET-OMat, first guess at the structure, which DFT may not use (8 atoms): 11 s on 4 vCPUs (AMD EPYC).", "r²SCAN single point, 5 runs (8 atoms): from 16 s (5×5×5 k-mesh, spin-polarised) to 37 s (8×8×8 k-mesh, spin-polarised, light settings) on 4 vCPUs (Intel Xeon), summing to 2.2 min.", "r²SCAN single point, 8 runs (spin-polarised): from 16 s (8 atoms, 10×10×10 k-mesh) to 55 s (16 atoms, 256 k-points, light settings) on 16 vCPUs, summing to 4.1 min.", "r²SCAN relaxation, 3 runs (spin-polarised, 6 steps): from 12 s (8 atoms, 432 k-points) to 59 s (16 atoms, 240 k-points) on 16 vCPUs, summing to 91 s.", "r²SCAN single point (16 atoms, 256 k-points, spin-polarised, light settings): 31 s on 16 vCPUs (Intel Xeon).", "r²SCAN single point with band energies (8 atoms, 10×10×10 k-mesh, bands at 371 k-points, spin-polarised): 45 s on 16 vCPUs (Intel Xeon).", "Together these used 2.0 vCPU-hours."]}}